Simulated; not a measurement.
{"formula": "IO2F", "space_group": "P2_12_12_1", "property": "second-order optical susceptibility", "method": {"name": "r²SCAN perturbation theory to third order, for the electrons at low frequency with the ions held, on the structure from r²SCAN+rVV10", "program": "The DFT code, with our own scripts for the figures over directions", "known_error": "In our tests on 17 crystals with gaps over 1.5 eV in r²SCAN, a main entry was typically 15% from the one measured with infrared light and at worst 3 times it, in NaNO₂, and small entries were far rougher."}, "notes": ["The response has local fields but no excitons, and keeps r²SCAN's own gap, which is about 3.4 eV on its k-mesh, though a mesh can miss the band edges.", "d is half of χ⁽²⁾, in Voigt's notation with x, y and z along a, b and c. Symmetry, and Kleinman's at low frequency, gives the entries that aren't listed, and all change sign in the inverted crystal.", "A powder's d is Kurtz and Perry's root mean square over orientations, which ignores phase matching. The largest d is a size, without its sign.", "The values leave out spin–orbit coupling.", "The remaining notes are on the crystal's structure and ground state.", "The gap of a halide in r²SCAN+rVV10 is typically 25 to 35% too narrow, by our tests.", "With spin–orbit coupling a gap in r²SCAN+rVV10 is usually too narrow, so it needn't be nearer the real one than the gap without."], "values": {"powder_d_pm_per_V": 5.91, "largest_d_with_pump_and_harmonic_polarised_alike_pm_per_V": 8.07, "light_polarised_for_that_d": "at θ = 55° from z and φ = 45° from x", "d_pm_per_V": {"d14": -6.99}, "refractive_indices_for_light_polarised": {"along a": 1.924, "along b": 2.125, "along c": 2.03}, "miller_ratio_pm_per_V": 0.196}, "structure": {"cell": {"a": 5.341, "b": 5.613, "c": 7.572}, "sites": [["I", "4a", 0.2092, 0.1071, 0.1677], ["O", "4a", 0.0696, 0.4479, 0.2567], ["O", "4a", 0.1031, 0.1682, 0.9488], ["F", "4a", 0.1313, 0.1793, 0.5808]], "relaxed_in": "r²SCAN+rVV10", "starting_structure": "a measured one from the Crystallography Open Database"}, "ground_state": {"method": "r²SCAN+rVV10", "program": "dft", "energy_above_hull_meV_per_atom": 0, "magnetic_order": "none"}, "notes_on_the_results": {"notes": ["Miller's ratio is the powder's d over the cube of the mean linear susceptibility. The run bounds its own numerical error at 0.01 pm/V in an entry of d.", "The remaining notes are on the crystal's structure and ground state.", "An estimate puts this formula's other structure higher. It rests on a stored DFT result in the DFT code's r²SCAN, shifted by a fit to the scale of the DFT code's r²SCAN+rVV10. Only the shift depends on a structure that a learned potential relaxed."]}, "run_times": {"this_property": ["r²SCAN DFPT Raman tensors and χ⁽²⁾ with their ground state (16 atoms, 18 k-points, 48-point k-mesh for the density and further k-points of its own for the field's response): 42 s on 16 vCPUs (AMD EPYC)."]}}